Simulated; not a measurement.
{"formula": "CuCo2F6", "space_group": "P4_2/mnm", "property": "magnetic ground state among collinear orders", "method": {"name": "r²SCAN+U (U = 2.3 eV on Co)", "program": "dft", "known_error": "On oxides and halides with a U in our tests, it told rightly whether a magnet has a net moment or is an antiferromagnet in 158 of 184, missed measured ordered moments by 0.3 μB on average, and gave an order to 10 of 11 that really have none. Its competing phases and elements may have used any of our builds. Put on one zero, their energies agreed within 0.13 meV per atom in nine of ten, but about one magnetic run in fifty ended in another state."}, "notes": ["The moments are spins alone, and a site's is that within a sphere whose radius is about 0.4 of its atom's shortest bond."], "caution": "Some of these results are doubtful; see the notes after them.", "values": {"magnetic_order": "antiferromagnetic", "kind_of_order_is_decided_in_this_method": true, "net_moment_μB_per_formula_unit": 0.0, "site_moments_μB": {"Cu": [0.77, -0.77], "Co": [2.61, -2.61]}, "list_of_orders": [{"order": "the ground state's order (spins opposed in none of the Co–Cu pairs at 3.24 Å, none of the Co–Co pairs at 3.26 Å and all at 3.63 Å)", "energy_meV_per_magnetic_atom": -19.3}, {"order": "spins opposed in half of the Co–Cu pairs at 3.24 Å, none of the Co–Co pairs at 3.26 Å and half at 3.63 Å", "energy_meV_per_magnetic_atom": -14.0}, {"order": "Co opposed to Cu (spins opposed in all of the Co–Cu pairs at 3.24 Å, none of the Co–Co pairs at 3.26 Å and none at 3.63 Å)", "energy_meV_per_magnetic_atom": -12.4}, {"order": "parallel spins", "energy_meV_per_magnetic_atom": 0}]}, "structure": {"cell": {"a": 4.616, "c": 9.682}, "sites": [["Cu", "2a", 0, 0, 0], ["Co", "4e", 0, 0, 0.3332], ["F", "4f", 0.2948, 0.2948, 0], ["F", "8j", 0.3031, 0.3031, 0.3315]], "relaxed_in": "r²SCAN+U (U = 2.3 eV on Co)", "starting_structure": "a calculated one from the Alexandria database"}, "ground_state": {"method": "r²SCAN+U", "program": "dft", "energy_above_hull_meV_per_atom": 15}, "notes_on_the_results": {"notes": ["By their coarse meshes of k-points, the list's energies can be several meV off.", "In a separate calculation of its elastic constants at 0 K, a strain lowered the structure's energy, so it came out mechanically unstable. These values are for it undistorted.", "Spins are parallel out to 3.23 Å, and opposed in all of the Co–Co pairs at 3.64 Å and in all of the Co–Cu pairs at 3.64 Å. The spins form alternating (100) layers, 2.3 Å apart.", "This is the lowest state found from 20 collinear starts. The list's distances and energies, per Cu or Co atom, are from rougher runs with fewer k-points, on the structure relaxed from parallel spins. With the two compared states relaxed and with the full k-points, this state lies 19.8 meV per Cu or Co atom below parallel spins. The list leaves out further states, from −12.0 up.", "The electrons with a U may settle in several states, and this is the lowest that a search found in this cell.", "The crystal has moments on Cu, which has no U, and in our tests on such compounds the gap in r²SCAN+U was typically a third of HSE06's."]}}